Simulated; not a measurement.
{"formula": "C6H10O", "space_group": "P2_12_12_1", "property": "relaxed structure and formation energy", "method": {"name": "r²SCAN+rVV10", "program": "dft", "known_error": "On molecular and organic crystals with hydrogen in our tests, none with a Hubbard U, it put 14 formation energies 0.1 eV per atom below their measured enthalpies, and made volumes 5% too small, on average. Its competing phases and elements may have used any of our builds. Put on one zero, their energies agreed within 0.13 meV per atom in nine of ten, but about one magnetic run in fifty ended in another state."}, "notes": ["A learned potential took the relaxation's first steps, and DFT finished it. No distortion of lower symmetry was looked for, except any that an order of spins or orbitals brings, so the crystal may be unstable against one.", "The hull is built from a list of measured and predicted phases of these elements, in the same method. Most of those were relaxed by a learned potential and then loosely by DFT, which in a few left the potential's cell as it was.", "The formation energy leaves out zero-point energy, which matters with so much hydrogen.", "The cohesive energy is relative to free atoms, and not to free molecules.", "An organic compound can lie far above the hull and still keep, since its bonds change only over high barriers.", "The groups are judged by their atoms' distances, and leave out bonds to metals.", "A label such as C1 counts that element's sites, in the structure's order.", "The formation energy is relative to graphite, H₂ molecules and O₂ molecules.", "Another structure of this formula may hold other molecules, as an isomer does, and then isn't a form of the same compound.", "In a crystal of molecules, the gap in r²SCAN+rVV10 was typically 35 to 45% narrower than by G₀W₀ in our tests."], "values": {"formation_energy_eV_per_atom": -0.24, "energy_above_hull_meV_per_atom": 100, "cohesive_energy_eV_per_atom": 4.5, "band_gap_eV": 4.05, "gap_is_direct": false, "least_direct_gap_eV": 4.12, "density_g_per_cm3": 1.23, "volume_Å3_per_atom": 7.8, "magnetic_order": "none", "covalent_groups_of_non_metals_per_formula_unit": {"C6H10O": 1}, "dimensions_of_bonding": 0, "is_polar": false, "nearest_neighbours_Å": {"C–H": 1.09, "C–O": 1.22}, "neighbours": {"C1": "1 O at 1.22 Å and 2 C at 1.50 and 1.51 Å", "C2, C3, C4, C5 and C6": "2 H at 1.09 to 1.10 Å (106 to 108° apart) and 2 C at 1.50 to 1.53 Å (C–C–C 111 to 113°)", "H1, H2, H3, H4, H5, H6, H7, H8, H9 and H10": "1 C at 1.09 to 1.10 Å", "O": "1 C at 1.22 Å"}, "lowest_mixture_of_other_formulas": [{"formula": "CH4", "space_group": "I-43m", "share_of_atoms": 0.588, "formation_energy_eV_per_atom": -0.258, "structure_is_from": "the Materials Project"}, {"formula": "C", "share_of_atoms": 0.235}, {"formula": "H2O", "space_group": "R-3", "share_of_atoms": 0.176, "formation_energy_eV_per_atom": -1.067, "structure_is_from": "the Materials Project"}], "energy_above_that_mixture_meV_per_atom": 100}, "measured": ["Measured at 150 K: a = 5.374 Å, b = 7.039 Å and c = 15.191 Å (Shallard-Brown et al., Acta Crystallographica E, 2005; COD 2206542). The relaxed volume is 7.8% smaller. In the measured cell, the relaxed fractional coordinates put every atom but H within 0.25 Å of its measured place, and every H within 0.39 Å. A measured place of H is often rough, above all where it was found with X-rays, which hardly see H and put it too near the atom that it is bonded to.", "Measured: volume 8.45 Å³/atom (150 K, diffraction)."], "structure": {"cell": {"a": 5.166, "b": 6.993, "c": 14.673}, "sites": [["C", "4a", -0.032, 0.1717, 0.4091], ["C", "4a", 0.0591, 0.3141, 0.1106], ["C", "4a", 0.1006, 0.4845, 0.0465], ["C", "4a", 0.2381, 0.9981, 0.7973], ["C", "4a", 0.2126, 0.8164, 0.349], ["C", "4a", 0.2212, 0.177, 0.3586], ["H", "4a", 0.0952, 0.1797, 0.0747], ["H", "4a", 0.0415, -0.0048, 0.7696], ["H", "4a", 0.0295, 0.9717, 0.5123], ["H", "4a", 0.1266, 0.8196, 0.9107], ["H", "4a", 0.1449, 0.1994, 0.9039], ["H", "4a", 0.2015, 0.3204, 0.1659], ["H", "4a", 0.1328, 0.0084, 0.2383], ["H", "4a", 0.2983, 0.4927, 0.0203], ["H", "4a", 0.239, 0.6941, 0.3034], ["H", "4a", 0.266, 0.6884, 0.8211], ["O", "4a", 0.1714, 0.8121, 0.0849]], "relaxed_in": "r²SCAN+rVV10", "before_relaxation": {"source": "a measured one from the Crystallography Open Database", "space_group": "P2_12_12_1", "cell": {"a": 5.374, "b": 7.039, "c": 15.191}, "sites": [["C", "4a", 0.0077, 0.1736, 0.4082], ["C", "4a", 0.0273, 0.3186, 0.1095], ["C", "4a", 0.057, 0.4881, 0.047], ["C", "4a", 0.2225, 0.999, 0.7987], ["C", "4a", 0.23, 0.8172, 0.3484], ["C", "4a", 0.2492, 0.1748, 0.3585], ["H", "4a", 0.0485, 0.2012, 0.0751], ["H", "4a", 0.051, 0.0026, 0.7728], ["H", "4a", 0.054, 0.973, 0.5028], ["H", "4a", 0.1133, 0.8209, 0.9013], ["H", "4a", 0.1459, 0.2002, 0.8965], ["H", "4a", 0.1535, 0.3254, 0.1558], ["H", "4a", 0.1557, 0.0116, 0.251], ["H", "4a", 0.2281, 0.4902, 0.0243], ["H", "4a", 0.2453, 0.712, 0.307], ["H", "4a", 0.2463, 0.7095, 0.8232], ["O", "4a", 0.1256, 0.8122, 0.0866]]}}, "notes_on_the_results": {"notes": ["Its volume ends 8% smaller than in the measured structure from which it began. The calculation leaves out thermal and zero-point expansion.", "The strongest bonds, judged by their lengths, form separate C₆H₁₀O groups, and the shortest contact between those is H–H at 2.28 Å. Between atoms other than H it is C–O at 3.18 Å.", "Another structure of this formula, a measured one (COD 2100562) in space group P2_1/c, is level with the crystal, and its volume is about 3% larger.", "The relaxed crystal is itself among the listed phases, and the Materials Project or the COD lists a sample in its space group.", "No moments survive from a start with parallel spins.", "The band gap is indirect, from the zone-boundary point k = (0, 0.5, 0) to Γ. The least direct gap lies at Γ. Here k is in the reciprocal axes of the conventional cell."]}, "run_times": {"relaxation_and_ground_state": ["The learned potential PET-MAD, first guess at the structure, which DFT may not use (68 atoms): 52 s on 4 vCPUs (AMD EPYC).", "r²SCAN+rVV10 single point (68 atoms, 18 k-points, spin-polarised): 15 s on 16 vCPUs (AMD EPYC).", "r²SCAN+rVV10 relaxation, 2 runs (68 atoms): 20 s (72 k-points, 2 steps) and 44 s (18 k-points, 12 steps) on 16 vCPUs (AMD EPYC).", "r²SCAN+rVV10 single point with band energies, 2 runs (68 atoms, 24 k-points): 16 s (bands at 16 k-points) and 27 s (bands at 43 k-points) on 16 vCPUs (AMD EPYC).", "Together these used 36 vCPU-minutes."]}}